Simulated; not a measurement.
{"formula": "Li2CeS3", "space_group": "C2/c", "property": "spin–orbit splittings at the band edges", "method": {"name": "r²SCAN with spin–orbit coupling", "program": "dft", "known_error": "In our tests on 11 semiconductors with no atom heavier than tellurium, r²SCAN's split-off energies were typically 5% under the measured ones (in Carrier and Wei, arXiv:cond-mat/0403409), while its gaps are usually too narrow, and its spin splittings have had only one test against measurement (Sakano et al., arXiv:1205.3005)."}, "notes": ["The bands, and so the gap, were made self-consistent with spin–orbit coupling, with no atom moved.", "The crystal has an inversion, which with time reversal keeps every level twofold, so no band's spins are split.", "Coordinates of k are in the reciprocal axes of the conventional cell.", "The remaining notes are on the crystal's structure and ground state.", "r²SCAN leaves the 4f electron of trivalent Ce at the Fermi level, which can make an insulator a metal. A partly filled 4f shell has several states in r²SCAN, and a calculation can end in one that is up to 0.1 eV per atom above the lowest.", "The gap in r²SCAN is typically 20 to 30% too narrow, by our tests."], "caution": "The crystal's structure or ground state is in some doubt; see the notes after the results.", "values": {"r²SCAN_gap_without_the_coupling_eV": 1.24, "r²SCAN_gap_with_the_coupling_eV": 1.14, "valence_top_at": "zone-boundary point k = (0, 1, 0)", "conduction_bottom_at": "zone-boundary point k = (0, 1, 0)", "valence_spin_splitting_meV": 0, "valence_spin_splitting_coefficient_α_eV_Å": 0, "conduction_spin_splitting_meV": 0, "conduction_spin_splitting_coefficient_α_eV_Å": 0}, "structure": {"cell": {"a": 6.559, "b": 11.591, "c": 6.784, "beta": 109.57}, "sites": [["Li", "4e", 0, 0.2437, 0.25], ["Li", "4e", 0, 0.5819, 0.25], ["Ce", "4e", 0, 0.9122, 0.25], ["S", "4c", 0.25, 0.25, 0], ["S", "8f", 0.2459, 0.08, 0.5012]], "relaxed_in": "r²SCAN", "starting_structure": "a calculated one from the Alexandria database"}, "ground_state": {"method": "r²SCAN", "program": "dft", "energy_above_hull_meV_per_atom": 14, "magnetic_order": "none"}, "notes_on_the_results": {"notes": ["Without the coupling, neither edge is a threefold level that lies clear of the other bands, so no split-off energy is given.", "The remaining notes are on the crystal's structure and ground state.", "Its Ce comes out tetravalent, with no moment, which is doubtful in a compound without N, O, F or Cl: in our tests Ce was trivalent in all 30 such compounds that had a gap and a measured structure, though most of their formulas ask for that. So the real crystal, if it exists, may have moments on Ce, and then a narrower gap or none, whatever the method's usual error."]}, "run_times": {"this_property": ["r²SCAN+SOC single point with band energies (12 atoms, 36 k-points, with a search for the band edges over many further k-points): 5 s on 16 vCPUs (AMD EPYC)."]}}